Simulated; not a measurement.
{"formula": "Zn2GeF6", "space_group": "P-31m", "property": "lattice thermal conductivity", "of": {"temperature_K": 300}, "method": {"name": "harmonic phonons by finite displacements in r²SCAN", "program": "Our DFT code for the forces and phonopy 4.13 for the interpolation, with our own scripts for the force constants and sums", "known_error": "In our tests of r²SCAN, 11 of 136 crystals with a measured structure had an imaginary mode, and in 7 crystals whose lowest mode was at 20i to 73i cm⁻¹, VASP's lay within 9 cm⁻¹ of it."}, "notes": ["Wavevectors q are in the reciprocal axes of the conventional cell.", "The remaining notes are on the crystal's structure and ground state.", "The gap of a halide in r²SCAN is typically 25 to 35% too narrow, by our tests."], "values": {"conductivity_W_per_m_K": null}, "structure": {"cell": {"a": 5.279, "c": 4.768}, "sites": [["Zn", "2c", "1/3", "2/3", 0], ["Ge", "1b", 0, 0, 0.5], ["F", "6k", 0.351, 0, 0.2282]], "relaxed_in": "r²SCAN", "starting_structure": "a calculated one from the Alexandria database"}, "ground_state": {"method": "r²SCAN", "program": "our DFT code", "energy_above_hull_meV_per_atom": 108, "magnetic_order": "none"}, "notes_on_the_results": {"notes": ["No conductivity was calculated, since the Boltzmann equation needs every phonon to be real.", "There are imaginary modes at 6 of the 8 wavevectors that were calculated. The lowest calculated mode is 115i cm⁻¹ at q = (1/3, 1/3, 1/3). It has 79% of its kinetic energy on F and 20% on Ge. F moves furthest. So the crystal would distort at 0 K, unless zero-point motion prevents it. Heat can make such a structure stable, which harmonic phonons can't show."]}, "run_times": {"this_property": ["Our DFT code, r²SCAN single point, 29 runs: from 5 s (9 atoms, 96 k-points) to 18 s (18 atoms, 48 k-points) on 4 vCPUs (AMD EPYC), summing to 6.7 min.", "Our DFT code, r²SCAN single point, 25 runs: from 8 s (27 atoms, 32 k-points) to 22 s (54 atoms, 16 k-points) on 16 vCPUs (AMD EPYC), summing to 6.4 min.", "Our DFT code, r²SCAN DFPT permittivity and Born charges with their ground state (9 atoms, 96 k-points, further k-points of its own for the field's response): 14 s on 4 vCPUs (AMD EPYC).", "phonopy, phonon spectrum and thermal properties from given force constants (9 atoms): 3 s on 4 vCPUs (AMD EPYC).", "phonopy, phonon density of states from given force constants (9 atoms): 2 s on 4 vCPUs (AMD EPYC).", "Together these used 2.2 vCPU-hours."]}}